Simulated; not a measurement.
{"formula": "KPb2ScCl8", "space_group": "P2/m", "property": "effective masses", "method": {"name": "r²SCAN+rVV10 without spin–orbit coupling or phonons, as the bare bands' conductivity masses, averaged over each edge's carriers at 300 K", "program": "The DFT code and BoltzTraP2 26.3.1", "known_error": "Without spin–orbit coupling, masses in compounds of Tl, Pb, Bi, Po or At can be far off, and in our tests on two lead chalcogenides were about four times the measured ones or more."}, "notes": ["A carrier's mass is the harmonic mean over directions.", "The distance to the next band is the least at one k-point, among the states within 0.1 eV of the edge.", "Spin–orbit coupling on its heavy atoms can change the masses markedly.", "Coordinates of k are in the reciprocal axes of the conventional cell.", "The remaining notes are on the crystal's structure and ground state.", "The gap of a halide in r²SCAN+rVV10 is typically 25 to 35% too narrow, by our tests.", "With spin–orbit coupling a gap in r²SCAN+rVV10 is usually too narrow, so it needn't be nearer the real one than the gap without."], "structure": {"cell": {"a": 6.307, "b": 8.572, "c": 6.591, "beta": 90.87}, "sites": [["K", "1a", 0, 0, 0], ["Pb", "2l", 0.5, 0.2553, 0.5], ["Sc", "1b", 0, 0.5, 0], ["Cl", "2m", 0.2597, 0, 0.6249], ["Cl", "2n", 0.215, 0.5, 0.6816], ["Cl", "4o", 0.2368, 0.2922, 0.1397]], "relaxed_in": "r²SCAN+rVV10", "starting_structure": "a calculated one from the Alexandria database"}, "values": {"electron_mass_mₑ": 1.3, "electron_masses_by_direction_mₑ": {"at 4° from a": 0.99, "at 4° from the normal to the ab plane": 1.2, "along b": 2.6}, "electron_density_of_states_mass_mₑ": 1.5, "effective_density_of_conduction_states_at_300_K_per_cm3": 4.5e+19, "conduction_bottom_at": "zone-boundary point k = (0.5, 0.5, −0.5)", "distance_to_the_next_conduction_band_eV": 0.21, "hole_mass_mₑ": 1.7, "hole_masses_by_direction_mₑ": {"at 15° from the normal to the ab plane": 0.89, "at 15° from a": 2.4, "along b": 4.1}, "hole_density_of_states_mass_mₑ": 2.0, "effective_density_of_valence_states_at_300_K_per_cm3": 7.3e+19, "valence_top_at": "zone-boundary point k = (0.5, 0, 0)", "distance_to_the_next_valence_band_eV": 0.14}, "ground_state": {"method": "r²SCAN+rVV10", "program": "dft", "energy_above_hull_meV_per_atom": 64, "magnetic_order": "none"}, "run_times": {"this_property": ["r²SCAN+rVV10 single point with band energies, 6 runs (12 atoms, 36 k-points): from 3 s (bands at 35 k-points) to 17 s (bands at 286 k-points) on 16 vCPUs, summing to 62 s.", "BoltzTraP2, band interpolation and Boltzmann transport (12 atoms, 5 bands, 590 irreducible k-points): 17 s on 4 vCPUs (AMD EPYC).", "Together these used 18 vCPU-minutes."]}}